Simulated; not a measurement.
{"formula": "Mg2MnN2", "space_group": "C2/m", "property": "orbital make-up of the electronic states", "method": {"name": "r²SCAN, with Löwdin's projections of the states", "program": "our DFT code", "known_error": "In our tests on 61 crystals, our DFT code and VASP agreed within 0.05 eV on a centre and 1 point on a share nine times in ten, but another choice of orbitals often changes a share by 10 to 60% of itself, and typically moves a centre by 0.1 eV, or by 0.3 for an early metal's d and 0.7 for a metal's p."}, "notes": ["Our DFT code projects the states on free atoms' orbitals, made orthogonal by Löwdin's method, and our own script averages over energy, so counts and shares are approximate.", "A shell's centre is the mean energy of the middle 80% of its filled states, over all its element's atoms, and its marks are the means around their 10% and 90% points. Its count includes its share of the bonds, so a formally empty shell has one too.", "What a shell has below the lowest energy that is counted, as in the 2s bands of N, O and F, is left out, so its count can be short.", "Energies are from the valence-band top, and states are counted down to −12 eV. A shell may have gaps between its marks, so its centre is a mean and needn't be a level. Weight in a distant band can pull a mark far out, and the centre too.", "The shares of the highest filled and the lowest empty state are means over any states that are degenerate with them. Those within 0.3 eV can differ, since a flatter band nearby can outweigh that state.", "The rest of the states lies in shells that aren't named, such as most elements' outer s, or in no orbital, as between the atoms. Most metals' empty p shells aren't projected on, so their neighbours' counts and shares take in part of that weight.", "The remaining notes are on the crystal's structure and ground state.", "r²SCAN can choose the wrong magnetic order, or give one to a crystal that really has none."], "caution": "The crystal's structure or ground state is in some doubt; see the notes after the results.", "structure": {"cell": {"a": 9.769, "b": 4.241, "c": 6.203, "beta": 112.93}, "sites": [["Mg", "4i", 0.0114, 0, 0.2287], ["Mg", "4i", 0.3319, 0, 0.9286], ["Mn", "4i", 0.3487, 0, 0.4002], ["N", "4i", 0.1791, 0, 0.1064], ["N", "4i", 0.4972, 0, 0.7206]], "relaxed_in": "r²SCAN", "starting_structure": "a calculated one from the Materials Project"}, "values": {"filled_shells": {"Mn 3d": {"electrons_per_atom": 5.3, "centre_eV": -3.0, "lower_mark_eV": -5.2, "upper_mark_eV": -1.0}, "N 2p": {"electrons_per_atom": 4.8, "centre_eV": -3.39, "lower_mark_eV": -5.6, "upper_mark_eV": -1.2}}, "shares_within_0.3_eV_of_the_valence_band_top_percent": {"N 2p": 44, "Mn 3d": 28, "the rest": 27}, "shares_within_0.3_eV_of_the_conduction_band_bottom_percent": {"Mn 3d": 50, "N 2p": 27, "the rest": 23}, "shares_of_the_highest_filled_state_percent": {"N 2p": 50, "Mn 3d": 23, "the rest": 27}, "shares_of_the_lowest_empty_state_percent": {"Mn 3d": 45, "N 2p": 25, "the rest": 30}}, "ground_state": {"method": "r²SCAN", "program": "our DFT code", "energy_above_hull_meV_per_atom": 64, "magnetic_order": "antiferromagnetic"}, "notes_on_the_results": {"notes": ["The remaining notes are on the crystal's structure and ground state.", "Without a U, the gap in r²SCAN of a compound with moments on an open d shell can be several times too narrow."]}, "run_times": {"this_property": ["Our DFT code, r²SCAN single point with density of states (10 atoms, 320 k-points, 2,250-point k-mesh for the density of states, spin-polarised): 87 s on 16 vCPUs (AMD EPYC)."]}}